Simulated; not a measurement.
{"formula": "Cs3Rb4KCl8", "space_group": "R-3m", "property": "band gap", "method": {"name": "HSE06, without phonons or spin–orbit coupling, but for the values that name the coupling", "program": "dft"}, "notes": ["Whether the gap is direct is left open, since the calculated cell is nearly 4 copies of a smaller one, whose bands it folds together."], "values": {"band_gap_eV": 6.26, "gap_type": null, "least_direct_gap_eV": null, "band_gap_with_spin_orbit_eV": 6.21}, "structure": {"cell": {"a": 9.415, "c": 23.108}, "sites": [["Cs", "9d", 0.5, 0, 0.5], ["Rb", "3a", 0, 0, 0], ["Rb", "9e", 0.5, 0, 0], ["K", "3b", 0, 0, 0.5], ["Cl", "6c", 0, 0, 0.2558], ["Cl", "18h", 0.1601, 0.8399, 0.5855]], "relaxed_in": "r²SCAN+rVV10", "starting_structure": "a calculated one from the Alexandria database"}, "ground_state": {"method": "r²SCAN+rVV10", "program": "dft", "energy_above_hull_meV_per_atom": 29, "band_gap_eV": 5.44, "magnetic_order": "none"}, "notes_on_the_results": {"notes": ["The gap with spin–orbit coupling is HSE06's, less the 0.05 eV that the coupling takes from the gap in r²SCAN on this structure."], "on_the_method": {"known_error": "In our tests on 19 halides to which it gave over 6 eV, HSE06 was 2 eV narrower than the measured gap on average."}}, "run_times": {"this_property": ["HSE06 single point (16 atoms, 2×2×2 k-mesh): 8 s on 16 vCPUs (Intel Xeon).", "r²SCAN single point, 2 runs (16 atoms): 11 s (16 k-points) and 19 s (4×4×4 k-mesh) on 4 vCPUs (Intel Xeon).", "r²SCAN single point with band energies (16 atoms, 16 k-points, bands at 30 k-points): 8 s on 16 vCPUs (Intel Xeon).", "r²SCAN single point with band energies (16 atoms, 16 k-points, bands at 3 k-points): 5 s on 4 vCPUs (AMD EPYC).", "r²SCAN+SOC single point with band energies (16 atoms, 16 k-points, with a search for the band edges over many further k-points): 14 s on 16 vCPUs (Intel Xeon).", "Together these used 10 vCPU-minutes.", "Of these, the runs added for a study of the band edges with spin–orbit coupling (methods run: r²SCAN, r²SCAN+SOC) used 8.2 vCPU-minutes.", "A calculation may also rest on runs that weren't added for it."]}}